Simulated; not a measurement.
{"step": "CH3CH(CH3)OH* → CH3C(CH3)OH* + H*", "face": "Ru(0001)", "about": "Part of a network of reactions for the thermal atomic layer deposition of Ru on itself. The slab was cut from the crystal at rev-vdW-DF2's lattice (a = 2.711, c = 4.276 Å), and is 6.4 Å thick, with its lowest 50% of atoms held. In rev-vdW-DF2's tests of this slab with Cl, CO and an adatom, a finer k-mesh than the energies' moved an energy of adsorption by up to 0.01 eV (0.5%), a wider cell (where the site was the same) by 0.01 eV (0.6%), and more held layers by 0.07 eV (3.3%), where the percentages are of those energies' mean size.", "method": "Plane-wave PAW DFT in our DFT code. rev-vdW-DF2 made the structures and vibrations, from starts that learned potentials proposed, and r²SCAN+rVV10, optB88-vdW and RPBE are single points on those structures. optB88-vdW is close kin to rev-vdW-DF2, so their agreement shows little, and RPBE has no dispersion, so it binds large fragments too weakly. A star marks what is adsorbed. Each fragment is alone in its cell on a clean face, where a film that grows is crowded and rough. Energies are electronic, with no zero-point energy unless they say so. The slab is Ru64, with its lowest 32 atoms held, in a cell of 1.02 nm² by 25 Å, with a dipole correction. Its k-mesh is 2×2 shifted for structures and 3×3 shifted for energies, which are extrapolated from a Gaussian smearing of 0.2 eV. Each energy had a search for lower electronic states. rev-vdW-DF2's also tested for a magnet, and the other methods have spin only where it found one. Wavenumbers are with the slab held still, so by the reduced mass the stretch of a bond to one of its atoms is too low, by up to about half where that atom is much the lighter. Reactants and products are each at their lowest found, and apart, from runs that aren't among those timed here. Free molecules and solids were relaxed in rev-vdW-DF2 too, in cells and meshes of their own, and each method has one cutoff for them and the slab. Atoms count as bonded within 1.22 times the sum of their covalent radii plus 0.1 Å, and hollows of different stacking aren't told apart.", "search": "The learned potential PET-MAD began 18 scans and 40 guesses with the bonds half made, and refined the lowest, which it also tried at 24 other places. Another learned potential climbed from 32 copies of the lowest tops. DFT tried 1 of the lowest paths, and a lower one may exist. Moves between sites and conformers are taken to be faster than the step. One calculator jumped between all these structures, which is the likely cause of any warning on its trajectory's energy.", "known_errors": ["Against 15 barriers of small molecules on Ru, Rh, Ir and NiAl, derived from measurements (three are those of functionals that match molecular beams, one of them RPBE), the mean absolute error was 0.41 eV (46% of the mean size) in rev-vdW-DF2, 0.50 (55%) in r²SCAN+rVV10, 0.35 (39%) in optB88-vdW and 0.16 (18%) in RPBE. On average rev-vdW-DF2 put the 7 from the gas 0.56 eV (77%) too low, the 5 splittings on the surface 0.29 eV (31%) too low and the 3 recombinations 0.28 eV (22%) too high. In rev-vdW-DF2, 29 differences between them of over 0.2 eV (0.87 on average) were 58% off, and 86% had the right sign. So rev-vdW-DF2 missed our pass mark (0.2 eV and 25%, with differences under 50% off and 85% right in sign). RPBE met it. Trends between faces are barely tested. No measured case had a halogen, a precursor or a large ligand, or was on Mo or a silicide.", "A random 162 steps were searched again on PET-MAD alone, about three times as hard and from another seed. In rev-vdW-DF2 its top was over 0.1 eV lower (about 14% of a typical barrier) in 24, and that much higher in 11. Only 10 of the lower ones were converged saddles that lead to the products, and those were at most 0.5 eV lower.", "As a test of the program alone, VASP made r²SCAN+rVV10 single points on the same structures for 1099 steps of smaller fragments without spin. Its barriers differed from our DFT code's by a mean 0.004 eV (0.6% of their mean size), and by at most 0.03."], "outcome": "The top is a saddle that was converged on DFT's forces, with a negative curvature along its mode. DFT relaxations from its two sides gave the structures before and after it. Those could stop at 0.05 eV/Å, so either may be a shelf and no true minimum.", "top_above_the_reactants_eV": {"rev-vdW-DF2": 0.81, "r²SCAN+rVV10": 0.78, "optB88-vdW": 0.92, "RPBE": 1.16, "range": "0.38 eV, 41% of their mean size (0.14 eV without RPBE)"}, "top_above_the_free_molecule_eV": {"rev-vdW-DF2": -0.1, "r²SCAN+rVV10": -0.32, "optB88-vdW": -0.05, "RPBE": 1.14, "range": "1.46 eV, 363% of their mean size (0.27 eV without RPBE)", "signs": "differ, but only by RPBE's"}, "reaction_energy_eV": {"rev-vdW-DF2": -0.14, "r²SCAN+rVV10": -0.24, "optB88-vdW": -0.03, "RPBE": 0.33, "range": "0.57 eV, 308% of their mean size (0.21 eV without RPBE)", "signs": "differ, but only by RPBE's"}, "rates": {"about": "By transition-state theory, at kT/h over the highest in free energy of the top and the two sides, with no tunnelling, diffusion or count of equivalent paths. Where two fragments meet, a constant is per site, and is to be multiplied by both coverages. The adsorbate's atoms vibrate harmonically on a rigid slab, with imaginary modes and those under 50 cm⁻¹ raised to that, which understates the entropy of what is loosely bound.", "°C": [200, 300, 400], "forward": {"rev-vdW-DF2_zero_point_change_to_the_top_eV": -0.18, "rev-vdW-DF2_prefactor_over_the_top_at_300_°C_per_s": "1.6e+12", "log10_rate_constant_per_s": {"rev-vdW-DF2": [5.4, 6.7, 7.6], "r²SCAN+rVV10": [5.7, 6.9, 7.8], "optB88-vdW": [4.3, 5.7, 6.8], "RPBE": [1.7, 3.6, 4.9], "range": [4.0, 3.3, 2.9], "range_without_RPBE": [1.4, 1.2, 1.0]}}, "backward": {"rev-vdW-DF2_zero_point_change_to_the_top_eV": -0.01, "rev-vdW-DF2_prefactor_over_the_top_at_300_°C_per_s": "4.2e+13", "log10_rate_constant_per_s": {"rev-vdW-DF2": [3.6, 5.4, 6.7], "r²SCAN+rVV10": [2.8, 4.7, 6.1], "optB88-vdW": [3.6, 5.4, 6.7], "RPBE": [4.8, 6.4, 7.5], "range": [2.0, 1.7, 1.4], "range_without_RPBE": [0.8, 0.7, 0.6]}}, "from_the_gas": {"about": "Of an ideal gas that is trapped at every collision, and then either leaves or takes this step, on 15 sites a nm².", "collisions_per_site_and_s_at_10_Pa": [10000.0, 9500.0, 8700.0], "log10_chance_per_collision": {"rev-vdW-DF2": [-1.9, -2.2, -2.4], "r²SCAN+rVV10": [-0.1, -0.4, -0.8], "optB88-vdW": [-2.5, -2.7, -2.8], "RPBE": [-15.1, -13.1, -11.6], "range": [15.0, 12.7, 10.8], "range_without_RPBE": [2.4, 2.3, 2.0]}}}, "in_rev-vdW-DF2": {"apart": {"CH3CH(CH3)OH*": "O to 1 Ru", "CH3C(CH3)OH*": "C to 1 Ru; O to 1 Ru", "H*": "H to 3 Ru"}, "along_the_path": {"before": {"eV_against_the_top_on_the_structures_mesh": -0.82, "parting_C5–H6_Å": 1.12, "bonded": "O to 1 Ru"}, "top": {"eV_against_the_top_on_the_structures_mesh": 0.0, "parting_C5–H6_Å": 1.54, "bonded": "C to 1 Ru; H to 1 Ru; O to 1 Ru"}, "after": {"eV_against_the_top_on_the_structures_mesh": -0.75, "parting_C5–H6_Å": 2.5, "bonded": "H to 1 Ru; C to 1 Ru; H to 3 Ru; O to 1 Ru"}}, "at_the_top": {"bonds_to_the_slab_Å": {"C5–Ru(s)": [2.42], "H6–Ru(s)": [1.67], "O11–Ru(s)": [2.27]}, "own_bonds_Å": {"C1–C5": 1.52, "C5–C7": 1.53, "C5–O11": 1.46}, "bader_charge_e": -0.1, "bader_charges_e": {"C1": 0.04, "C5": 0.3, "C7": 0.01, "O11": -1.03}, "work_function_eV": {"clean": 5.3, "with_it": 4.35}, "d_band_centre_of_the_bonded_atoms_when_clean_eV": -1.46, "largest_move_of_a_slab_atom_Å": 0.08, "wavenumbers_cm-1": "926i 52 88 94 153 204 250 266 299 371 400 441 506 518 743 889 921 971 1049 1071 1119 1272 1336 1355 1373 1408 1431 1436 1882 2797 2900 2918 2984 3011 3017 3453", "structure_Å": "C1 0.00 0.00 2.85; H2 -1.07 0.23 2.82; H3 0.37 0.13 3.88; H4 0.53 0.76 2.23; C5 0.27 -1.42 2.39; H6 -0.43 -2.37 1.40; C7 -0.19 -2.41 3.45; H8 0.05 -3.45 3.17; H9 0.29 -2.18 4.41; H10 -1.28 -2.34 3.58; O11 1.71 -1.54 2.22; H12 1.97 -2.48 2.34; Ru(s) -0.43 -1.35 0.08; Ru(s) 2.25 -1.36 0.02"}}, "notes": ["No barrier was sought between the gas and its adsorbed state."], "run_times": ["a search for a fragment's poses with the learned potential PET-MAD (76 atoms): 499 s on 16 vCPUs (AMD EPYC).", "a search for a step's saddles with the learned potential PET-MAD (76 atoms): 849 s on 16 vCPUs (AMD EPYC).", "rev-vdW-DF2 search for a saddle and its ends in our DFT code, with the learned potential PET-MAD choosing the steps (76 atoms): 504 s on 16 vCPUs (AMD EPYC).", "rev-vdW-DF2 relaxation of a slab in our DFT code (64 atoms): 29 s on 16 vCPUs (AMD EPYC).", "rev-vdW-DF2 single point on a slab in our DFT code, with a search for lower electronic states, 3 runs (64 to 76 atoms): 18 to 404 s each on 16 vCPUs (AMD EPYC).", "r²SCAN+rVV10 single point on a slab in our DFT code, with a search for lower electronic states, 2 runs (64 to 76 atoms): 115 to 217 s each on 16 vCPUs (AMD EPYC).", "optB88-vdW single point on a slab in our DFT code, with a search for lower electronic states, 2 runs (64 to 76 atoms): 35 to 83 s each on 16 vCPUs (AMD EPYC).", "RPBE single point on a slab in our DFT code, with a search for lower electronic states, 2 runs (64 to 76 atoms): 31 to 55 s each on 16 vCPUs (AMD EPYC).", "searches for saddles and their ends with a learned potential, and not DFT (76 atoms): 16 s on one shared H100.", "rev-vdW-DF2 force constants of an adsorbate by finite differences in our DFT code, 2 runs (76 atoms): 545 to 644 s each on 16 vCPUs (AMD EPYC)."]}